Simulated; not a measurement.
{"formula": "Pb2Bi2Se5", "space_group": "P-3m1", "property": "electric field gradients and quadrupole couplings", "method": {"name": "r²SCAN+rVV10", "program": "dft", "known_error": "In our tests on 74 crystals, 83 quadrupole couplings of various elements lay typically 10% from the measured ones, and within 25% four times in five, though small ones can be far off."}, "notes": ["The gradients are for atoms at rest. Vzz is the tensor's principal value of largest size. A coupling is the size of eQVzz/h, for the isotope's tabulated quadrupole moment Q (Stone, IAEA, INDC(NDS)-0833, 2021, and for Bi arXiv:2503.19488). A site's number counts its element's sites in the structure's order. The gradients are calculated with harder PAW data than usual, which can change the gradients at elements other than Bi by about a tenth.", "Spin–orbit coupling is left out, which can move the gradients at and beside Pb and Bi. In our tests it moved some heavy elements' by next to nothing, and Bi's in Bi₂Se₃ by over half.", "The remaining notes are on the crystal's structure and ground state.", "The ground state's two gaps alone don't show whether spin–orbit coupling has inverted the bands.", "Without spin–orbit coupling, the gap in r²SCAN+rVV10 of a compound of Pb, Bi or Po can be far wider than the real one, as it is in PbTe and Bi₂Te₃.", "With spin–orbit coupling a gap in r²SCAN+rVV10 is usually too narrow, unless the bands are inverted, so it needn't be nearer the real one than the gap without."], "structure": {"cell": {"a": 4.223, "c": 16.877}, "sites": [["Pb", "2d", "1/3", "2/3", 0.1089], ["Bi", "2c", 0, 0, 0.3298], ["Se", "1a", 0, 0, 0], ["Se", "2d", "1/3", "2/3", 0.4186], ["Se", "2d", "1/3", "2/3", 0.7833]], "relaxed_in": "r²SCAN+rVV10", "starting_structure": "a calculated one from the Materials Project"}, "values": {"sites": {"Pb": {"Vzz_1e21_V_per_m2": -1.1, "asymmetry": 0.0}, "Bi": {"Vzz_1e21_V_per_m2": 0.49, "asymmetry": 0.0, "Vzz_axis": "along c", "isotope": "209Bi", "quadrupole_coupling_size_MHz": 5.03, "highest_NQR_line_MHz": 0.838}, "Se1": {"Vzz_1e21_V_per_m2": 3.52, "asymmetry": 0.0}, "Se2": {"Vzz_1e21_V_per_m2": -6.34, "asymmetry": 0.0}, "Se3": {"Vzz_1e21_V_per_m2": 4.49, "asymmetry": 0.0}}}, "ground_state": {"method": "r²SCAN+rVV10", "program": "dft", "energy_above_hull_meV_per_atom": 3, "magnetic_order": "none"}, "notes_on_the_results": {"notes": ["By Löwdin's projections, Bi's p orbital along the axis of Vzz holds 0.77 electrons, and the two across it 0.78 each on average. These counts move charge from anions to cations, so they compare only between sites with like neighbours, and to about 0.03 electron. In our tests an imbalance of under 0.2 electron followed the gradient poorly."]}, "run_times": {"this_property": ["r²SCAN+rVV10 single point with electric field gradients (9 atoms, 225 k-points, 800 eV cutoff): 61 s on 4 vCPUs (AMD EPYC).", "r²SCAN+rVV10 single point (9 atoms, 225 k-points): 20 s on 4 vCPUs (AMD EPYC).", "Together these used 5.4 vCPU-minutes."]}}